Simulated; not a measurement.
{"formula": "Ga2Se2S", "space_group": "Cc", "property": "Bader charges", "method": {"name": "r²SCAN, with Bader's analysis of the density", "program": "our DFT code", "known_error": "In our tests on over 100 crystals, our DFT code's and VASP's mean charges of an element differed by 0.01 e in the median, and by about 0.3 e at most, in perchlorates, where our DFT code's match a calculation with all the electrons."}, "notes": ["Sites are numbered by element in the order of the structure's list, and are given only where an element's atoms differ by 0.05 e or more.", "A Bader charge is not an oxidation state: in a salt it's usually smaller, and in an alloy it also counts how the atoms share the space.", "Our own script averages the atoms' charges, and gives any maximum of the density on a bond between two like atoms of a non-metal or metalloid to those atoms.", "The remaining notes are on the crystal's structure and ground state.", "The gap in r²SCAN is typically 20 to 30% too narrow, by our tests."], "values": {"mean_charges_e": {"Ga": 1.16, "Se": -0.71, "S": -0.9}, "charges_of_unlike_sites_e": {"Ga1": 1.19, "Ga2": 1.13}, "mean_basin_volumes_Å3": {"Ga": 13.9, "Se": 32.9, "S": 28.3}}, "structure": {"cell": {"a": 11.568, "b": 6.802, "c": 7.22, "beta": 120.88}, "sites": [["Ga", "4a", 0, 0.061, 0], ["Ga", "4a", 0.1659, 0.4024, 0.4962], ["Se", "4a", 0.0278, 0.4108, 0.1043], ["Se", "4a", 0.209, 0.0944, 0.6601], ["S", "4a", 0.3668, 0.4253, 0.1241]], "relaxed_in": "r²SCAN", "starting_structure": "a calculated one from the Open Quantum Materials Database"}, "ground_state": {"method": "r²SCAN", "program": "our DFT code", "energy_above_hull_meV_per_atom": 8, "magnetic_order": "none"}, "run_times": {"this_property": ["Our DFT code, r²SCAN single point with Bader charges (10 atoms, 160 k-points): 36 s on 4 vCPUs (AMD EPYC)."]}}